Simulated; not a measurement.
{"film": "CuAl2", "face": "θ-CuAl₂(001)", "precursor": "Cu(dmap)2", "co_reactants": ["Al(CH3)2Cl", "H2"], "abbreviations": {"Hdmap": "1-dimethylamino-2-propanol, C5H13NO", "dmap": "1-dimethylamino-2-propoxide, C5H12NO"}, "about": "A calculated cycle of thermal atomic layer deposition (ALD), in growth on one face of the film itself, so it says nothing of nucleation on another material. Its values are calculated, and use a measurement only where they say so. The precursor and the process may never have been tried, and volatility wasn't calculated. * marks an adsorbed species, (g) a gas and (s) a solid. Formulas show which atoms are joined, and no multiple bonds.", "caveat": "In rev-vdW-DF2's tests of this slab with Cl, CO and an adatom, a finer k-mesh than the energies' moved an energy of adsorption by up to 0.07 eV (5.8%), a wider cell (where the site was the same) by 0.02 eV (1.8%), and more held layers by 0.10 eV (8.0%), where the percentages are of those energies' mean size. The film is taken to be this form of the crystal, though it may grow in another, or be amorphous.", "series": ["Thermal ALD on θ-CuAl₂(001) with Al(CH3)2Cl and then H2, in which the metal's precursor changes", "Thermal ALD on θ-CuAl₂(001) from Cu(dmap)2, in which the co-reactant changes", "Thermal ALD from Cu(dmap)2 and Al(CH3)2Cl and then H2, in which the film or its face changes"], "conditions": "Cu(dmap)2 at 10 Pa for 2 s, then Al(CH3)2Cl at 100 Pa for 10 s, then H2 at 100 Pa for 10 s, each followed by 5 s in vacuum. Single Al(CH3)2Cl units are in equilibrium with larger molecules, which are taken to land as such units with no barrier.", "method": {"slab": "The slab was cut from the crystal at rev-vdW-DF2's lattice (a = 6.044, c = 4.870 Å), and is 7.1 Å thick, with its lowest 55% of atoms held and Al outermost. In rev-vdW-DF2 it had the lowest surface energy of 29 endings of 9 low-index faces that aren't polar, each in its smallest cell, at chemical potentials midway between those of the film's equilibria with its two neighbouring solids.", "dft": "Plane-wave PAW DFT in our DFT code. Each adsorbed fragment and each step was calculated alone on a slab about 11 to 14 Å wide. Learned potentials proposed poses and paths, and rev-vdW-DF2 gave the structures and the adsorbates' harmonic vibrations. r²SCAN+rVV10, optB88-vdW and RPBE are single points on those. optB88-vdW is close kin to rev-vdW-DF2, so their agreement shows little. RPBE has no dispersion, and can leave a molecule unbound on those structures, which acts as a false barrier to its landing, so its kinetics means little for bulky precursors.", "network": "The steps were listed by rule: the loss of each ligand, the scissions of small fragments, chosen transfers of H and of ligands, and the ways to volatile products. A step outside that list may be faster. A metal complex or silane that any of our cycles doses is taken only in the pose in which it lands, even where a step makes it on the face. Some have a form that is lower by 0.2 to about 2 eV, so such a step can be far too slow. A larger ligand breaks down only by the one or two routes that a rough search with the learned potential PET-MAD found easiest, and takes H in one order. That choice matters: for one Ru precursor, adding other cycles' carbon fragments cut the growth 7 to 600 times, and the precursor's own deposition thousands of times. The co-reactant by itself runs on all this cycle's steps, which depend on the precursor's ligands, so its own deposit, and whether growth counts as self-limited, can differ greatly between cycles on one face.", "rates": "Harmonic transition-state theory, on the adsorbates' own modes less a saddle's lowest, with those under 50 cm⁻¹ raised to that, and ideal gases with their full entropy. There's no tunnelling, and equivalent paths count once. Diffusion and a molecule's landing in its adsorbed state are assumed to have no barrier. An atom joins or leaves a solid, with no barrier, as a bare adatom. On a flat face a lone one usually lies well above the solid, so the last ligand may leave more easily at a real step or island. A metal atom can also do so with one of the face's O, as at a kink, and in a further run with one halogen. Either can give etching, which may or may not be real. Where DFT's layers of a compound film's own elements, or of Al or Zn, gather into islands, atoms also pass straight between those and the solids, which can speed etching as well as growth, though a step's values are a lone adatom's. Other atoms first have to leave theirs.", "simulation": "Our own mean-field rate equations, with 15 sites a nm² and nothing fitted to measurements, ran from the clean face for up to 100 cycles. Residues can go on building up for thousands, so even a growth that isn't marked as still changing may later fall, or stop. By-products never return, one with a metal, Si or B but no C or H leaves no faster than its vapour pressure in that functional allows (where it isn't also a reactant, and the calculated solids and 100 Pa of O2 can make it up; RPBE's is often many powers of ten above the others', and can give false etching), and the face keeps its structure. In a cycle, residues stay on top and block the face, and a solid that their chemical potentials favour is only noted. The precursor was also run by itself, on the steps that all its cycles on this face share, and once more with its metal's carbides, nitrides, oxides and phosphides free to grow and one atomic layer of the film within reach. Any carbon of its own can also become graphite, with no barrier, in a third such run, and in no other. In those three its own O, and its N except on a nitride, are crowded as its other fragments are. No other solid has a surface of its own, so the model can miss the growth of an oxide that ends a real window. The cycles ended sooner only where they repeated exactly, or were very slow to integrate. Any others are marked as still changing if their deposit varied by over 5% plus 0.005 atoms a nm² in the last 30, unless they swing. A swing's mean can depend on the time steps. The metal and each calculated compound of the film's two elements can grow, with no barrier to nucleation or to mixing, though a bare metal atom reaches a compound only through its pure solid, and one atomic layer of the earlier film can react in each cycle, or in the whole of a reactant's run by itself. Many windows rest on that depth. Bare foreign adatoms that are under 1e-20 a site name no solid, unless the face also holds islands of them, or bare carbon chains.", "crowding": "A fragment's binding weakens as in DFT's layers of it, or of one with the same two or more atoms other than H, and steeply beyond the densest, which a small cell can make too sharp for a large ligand. Any other, and NH3, is raised by the layer's spreading pressure times its van der Waals footprint, and if it's volatile by at most its binding. Any attraction in DFT's layers is left out, unless single atoms gather into islands. A gas with a calculated vapour pressure counts as volatile above 1e-4 Pa, a sharp switch that can itself start or stop the growth. Only this cycle's own layers lend their curves, so another cycle on this face may crowd the same fragment differently. A molecule that may lie on top of the layer takes almost no room, so one that evaporates slowly can pile up past a layer. A metal complex's saddle is raised as its reactants are, and any other by the mean of its two sides. There are no hydrogen bonds between unlike species, so NH3 and H2O are hindered too much. In 5678 of our rev-vdW-DF2 calculations of a fragment or a saddle in a layer of another, made after this rule was chosen, the mean rise was 0.52 eV, and 0.80 eV by this rule, whose mean error was 0.50 eV (77% of the rises' mean size). 40% of those layers were of O, CO, Cl or F, and 75% on pure metals. A full layer can jam, since a step's products need their whole size in it, which can give a false lack of growth. Growth can be very sensitive to those sizes: making one residue 7% smaller cut one cycle's a hundredfold, and giving fragments that differ only in H their own sizes, in place of one, moved some onsets by over 200 K, in several functionals alike. The model also assumes that H crowds only H, that bare metal atoms crowd only each other, that a co-reactant's own O, N, halogen, Si, B, Al or Zn species crowd only each other (but for O beside a halide or oxide precursor), and that all the rest crowd each other. In DFT's layers those groups do crowd each other. The assumption stands in for a real layer's defects and for reactions on top of it, so the groups' amounts can add up to more than a real face holds. One further run has a single group. Where a layer was calculated in two cells, and its lone fragment binds more strongly in the wider one than in the narrower, that gain is left out, as is any smaller repulsion."}, "checks_against_measurements": ["This model missed our pass mark against published processes (70% of each outcome right, and temperatures within 50 K, better than guessing their median and 75% in order). So did an earlier version, whose cases guided its changes. It ran at its own doses, on flat faces, and is fitted to no case, but wasn't built blind to any. Growth counted, self-limited or not, at any temperature that the paper tried, unless one foreign solid stayed favoured. The figures are rev-vdW-DF2's. Its new cases are too few for a pass. Of 6 processes that grew the metal, it grew it in 3, but all of those are just old cases with one more dose. In 6 that grew an oxide or a nitride, it grew no metal, but nothing else either. For 7 precursors, its temperatures of decomposition were a mean 219 K from the published ones (42% of the absolute temperature; +162 K with its sign), or 120 K (23%; +40 K) if their carbon can become graphite, against 85 K for guessing their median. Many of the published ones are only upper bounds, and one is disputed. On the old cases, which are no test of the changes, it grew the metal in 19 of the 24 that did (RPBE in 4, and rev-vdW-DF2 in 2 if every adsorbate crowds every other), and wrongly in 3 of the 11 that didn't. It was off by 78 K (16%; +58 K) in 18 lowest reported temperatures of growth, against 47 K for guessing, and by 267 K (50%; +255 K) in 8 of decomposition, or 126 K (24%; +37 K) with graphite, against 86 K. Temperatures outside 50 to 650 °C count as those ends, and without graphite 9 of the 15 precursors didn't decompose below 650 °C. Most of the processes that grew the metal burn the ligands of Ru, Rh or Ir, and none confirms the model's growth from a chloride, or of a silicide or an aluminide.", "Against the tabulated enthalpies of 26 whole reactions of 12 precursors (halides, carbonyls and RuO₄), for each molecule of precursor, the mean absolute error was 1.57 eV (47% of the mean size) in rev-vdW-DF2, 1.59 (47%) in r²SCAN+rVV10, 1.94 (57%) in optB88-vdW and 1.76 (52%) in RPBE. Every one was too far uphill in every method, so the methods' spread doesn't show this error. VASP repeated three of them in all but RPBE, and was a further 0.05 to 0.36 eV uphill (2% to 13% of the error). In rev-vdW-DF2, 93 differences between them of over 0.3 eV (5.1 on average) were 15% off, and 95% had the right sign. So rev-vdW-DF2 missed our pass mark (0.5 eV and 15%). For 3 that burn two precursors' ligands, the mean absolute error was 5.53 eV (8.9% of the mean size) in rev-vdW-DF2, 4.46 (7.1%) in r²SCAN+rVV10, 5.67 (9.1%) in optB88-vdW and 4.88 (7.8%) in RPBE. So rev-vdW-DF2 missed our pass mark (the same).", "Against 15 barriers of small molecules on Ru, Rh, Ir and NiAl, derived from measurements (three are those of functionals that match molecular beams, one of them RPBE), the mean absolute error was 0.41 eV (46% of the mean size) in rev-vdW-DF2, 0.50 (55%) in r²SCAN+rVV10, 0.35 (39%) in optB88-vdW and 0.16 (18%) in RPBE. On average rev-vdW-DF2 put the 7 from the gas 0.56 eV (77%) too low, the 5 splittings on the surface 0.29 eV (31%) too low and the 3 recombinations 0.28 eV (22%) too high. In rev-vdW-DF2, 29 differences between them of over 0.2 eV (0.87 on average) were 58% off, and 86% had the right sign. So rev-vdW-DF2 missed our pass mark (0.2 eV and 25%, with differences under 50% off and 85% right in sign). RPBE met it. Trends between faces are barely tested. No measured case had a halogen, a precursor or a large ligand, or was on Mo or a silicide.", "Against 9 binding energies of H, O and small molecules on Ru, Rh and Ir, derived from measurements, the mean absolute error was 0.33 eV (29% of the mean size) in rev-vdW-DF2, 0.49 (43%) in r²SCAN+rVV10, 0.33 (29%) in optB88-vdW and 0.29 (25%) in RPBE. In rev-vdW-DF2, all of them were too strong. RPBE's error is mostly that of NH₃ and two alkanes, which it binds too weakly or not at all. In rev-vdW-DF2, 7 differences between them of over 0.2 eV (0.61 on average) were 25% off, and 100% had the right sign. So rev-vdW-DF2 missed our pass mark (0.2 eV and 25%, with differences under 50% off and 85% right in sign). Trends between faces are barely tested. No measured case had a halogen, a precursor or a large ligand, or was on Mo or a compound."], "this_network": {"fragments": 109, "steps": {"with a saddle": 170, "with no saddle on their lowest proposed path": 2, "with an estimated top": 1, "dropped, since a fragment of theirs falls apart by itself": 2}, "layers": 22}, "how_steps_are_given": "Each functional's list is the reaction energy and the barrier (electronic, in eV), and log10 of the rate constant per second at 200, 300 and 400 °C. All are for the bare face, and count from reactants that lie apart, so crowding changes them. A rate is the constant times each reactant's coverage, and a landing's is for one site at its dose's pressure. The bonds and the prefactor are rev-vdW-DF2's, and the prefactor goes with the electronic barrier at 300 °C. The lists of fastest steps rank only scissions, chosen transfers and desorption, and not additions or most other reverse steps, which may be faster.", "cycle": {"simulation": "rev-vdW-DF2's at 300 °C", "outcome": "self-limited growth, off the film's composition, with solid Al2O3 favoured; a dose converts or removes nearly all of the main solid within reach, so the amounts may depend on that assumed depth", "its last cycle's balance for each Cu atom, to two figures, without traces but with side reactions, which an endless supply of gas can make huge": "Cu(dmap)2(g) + 31 [Al(CH3)2Cl]2(g) + 3100 Al(CH3)2Cl(g) → 0.11 Cu9Al4(s) + 1.3 Al(dmap)(CH3)2(g) + 0.74 Al(dmap)Cl2(g) + 1600 Al(CH3)3(g) + 1600 Al(CH3)Cl2(g) + 3.3 CH3(g)", "route": "One closed route along that cycle's net flows, for one unit of Cu9Al4. Others run beside it, so its net reaction needn't be the balance. On balance this route takes up no H2.", "net": {"reaction": "9 Cu(dmap)2(g) + 22 [Al(CH3)2Cl]2(g) → Cu9Al4(s) + 18 Al(dmap)(CH3)2(g) + 22 Al(CH3)Cl2(g) + 30 CH3(g)", "electronic energy, and free energy at 200, 300 and 400 °C with each gas at 1 bar, in eV": {"rev-vdW-DF2": [40.26, 8.34, 2.49, -3.31], "r²SCAN+rVV10": [37.43, 5.51, -0.34, -6.14], "optB88-vdW": [40.63, 8.71, 2.85, -2.95], "RPBE": [33.35, 1.43, -4.43, -10.22]}, "agreement": "The functionals disagree on the sign at 300 °C, where they differ by up to 7.28 eV, or 288% of its mean size.", "by_other_methods": {"about": "Enthalpy at 298 K, partly from measurement. The gases and the solid's free atoms are in each method, in Gaussians, with rev-vdW-DF2's vibrations. The atoms condense by their elements' measured enthalpies of sublimation (CRC Handbook, 2000), and a compound forms from its elements in rev-vdW-DF2. It has no spin–orbit coupling, whose lowering of a heavy atom would put deposition further downhill. No rate or simulation uses it. Against the tabulated enthalpies of 12 reductions of gaseous halides and oxides by H₂, the mean absolute error was 0.46 eV (20% of the mean size) in ωB97M-V, 0.55 (23%) in ωB97M(2) and 0.35 (15%) in CCSD(T). So ωB97M-V missed our pass mark (0.5 eV and 15%). On the 26 reactions by which the slabs' methods were checked, the mean absolute error was 0.72 eV (21% of the mean size) in ωB97M-V, 0.85 (25%) in ωB97M(2) and 0.32 (9.4%) in CCSD(T). On the 3 that burn ligands, the mean absolute error was 1.68 eV (2.7% of the mean size) in ωB97M-V, 1.68 (2.7%) in ωB97M(2) and 0.32 (2.1%) in CCSD(T) (on the 1 that gave a value). No scored case had Rh or Ir.", "enthalpy_at_25_°C_eV": {"ωB97M-V": 39.92, "ωB97M(2)": 39.55}}}, "doses": [{"dose": "Cu(dmap)2", "sum": "9/2 Cu9Al4(s) + 9 Cu(dmap)2(g) → 81/2 Cu(s) + 18 Al(dmap)* + 9 Cu*", "steps": [{"step": "Cu(dmap)2(g) → Cu(dmap)2*", "times": "9", "rev-vdW-DF2": [-4.84, 0.0, 3.7, 3.7, 3.6], "r²SCAN+rVV10": [-5.05, 0.0, 3.7, 3.7, 3.6], "optB88-vdW": [-5.02, 0.0, 3.7, 3.7, 3.6], "RPBE": [-2.65, 0.0, 3.7, 3.7, 3.6]}, {"step": "Cu(dmap)2* → Cu(dmap)* + dmap*", "times": "9", "rev-vdW-DF2": [-0.98, 0.18, 10.7, 11.0, 11.2], "r²SCAN+rVV10": [-1.18, 0.24, 10.1, 10.5, 10.8], "optB88-vdW": [-0.94, 0.15, 11.0, 11.3, 11.5], "RPBE": [-1.08, 0.06, 12.0, 12.1, 12.2], "bonds_at_the_saddle": "Cu–O 3.23 Å", "log10_prefactor": 12.6}, {"step": "Cu(dmap)* → Cu* + dmap*", "times": "9", "rev-vdW-DF2": [-0.16, 0.44, 8.3, 9.0, 9.6], "r²SCAN+rVV10": [-0.23, 0.41, 8.6, 9.3, 9.8], "optB88-vdW": [-0.22, 0.37, 9.0, 9.6, 10.1], "RPBE": [-0.05, 0.42, 8.4, 9.2, 9.7], "bonds_at_the_saddle": "Cu–N 3.15 Å", "log10_prefactor": 12.9}, {"step": "Cu9Al4(s) → 3 Cu3Al(s) + Al*", "times": "9/2", "reaction_energy_eV": {"rev-vdW-DF2": 0.55, "r²SCAN+rVV10": 0.71, "optB88-vdW": 0.48, "RPBE": 0.52}}, {"step": "Cu3Al(s) → 3 Cu(s) + Al*", "times": "27/2", "reaction_energy_eV": {"rev-vdW-DF2": 0.82, "r²SCAN+rVV10": 0.97, "optB88-vdW": 0.73, "RPBE": 0.79}}, {"step": "Al* + dmap* → Al(dmap)*", "times": "18", "note": "Its top is the highest of several saddles.", "rev-vdW-DF2": [0.23, -0.7, 1.7, 3.4], "r²SCAN+rVV10": [0.33, 1.41, -2.1, 0.5, 2.4], "optB88-vdW": [0.24, 1.3, -0.9, 1.5, 3.2], "RPBE": [0.02, 1.14, 0.8, 2.9, 4.4], "bonds_at_the_saddle": "Al–N 2.15 Å", "log10_prefactor": 12.9}]}, {"dose": "Al(CH3)2Cl", "sum": "81/2 Cu(s) + 18 Al(dmap)* + 22 [Al(CH3)2Cl]2(g) + 9 Cu* → 11/2 Cu9Al4(s) + 18 Al(dmap)(CH3)2(g) + 22 Al(CH3)Cl2(g) + 30 CH3(g)", "steps": [{"step": "[Al(CH3)2Cl]2(g) → 2 Al(CH3)2Cl*", "times": "22", "rev-vdW-DF2": [-1.37, 0.0, 4.4, 2.6, 1.0], "r²SCAN+rVV10": [-1.45, 0.0, 4.7, 3.8, 2.2], "optB88-vdW": [-1.44, 0.0, 4.5, 3.0, 1.4], "RPBE": [-0.2, 0.0, -0.7, -2.5, -3.7]}, {"step": "Al(CH3)2Cl* → Al(CH3)2* + Cl*", "times": "22", "rev-vdW-DF2": [0.34, 0.41, 8.1, 8.8, 9.3], "r²SCAN+rVV10": [0.33, 0.51, 7.0, 8.0, 8.6], "optB88-vdW": [0.38, 0.42, 8.0, 8.8, 9.3], "RPBE": [0.33, 0.37, 8.5, 9.2, 9.6], "bonds_at_the_saddle": "Al–Cl 3.04 Å", "log10_prefactor": 12.4}, {"step": "Al(CH3)2Cl* → Al(CH3)Cl* + CH3*", "times": "22", "rev-vdW-DF2": [-0.08, 0.34, 8.2, 8.8, 9.3], "r²SCAN+rVV10": [0.03, 0.31, 8.6, 9.2, 9.6], "optB88-vdW": [-0.15, 0.4, 7.6, 8.4, 8.9], "RPBE": [-0.21, 0.44, 7.2, 8.0, 8.6], "bonds_at_the_saddle": "Al–C 2.71 Å", "log10_prefactor": 11.9}, {"step": "Al(CH3)2* → Al(CH3)* + CH3*", "times": "22", "rev-vdW-DF2": [-0.16, 0.08, 12.0, 12.1, 12.2], "r²SCAN+rVV10": [-0.07, 0.15, 11.3, 11.6, 11.8], "optB88-vdW": [-0.19, 0.06, 12.2, 12.3, 12.4], "RPBE": [-0.34, 0.05, 12.3, 12.4, 12.5], "bonds_at_the_saddle": "Al–C 2.68 Å", "log10_prefactor": 12.8}, {"step": "Al(CH3)Cl* + Cl* → Al(CH3)Cl2*", "times": "22", "rev-vdW-DF2": [-0.1, 0.2, 10.5, 10.9, 11.1], "r²SCAN+rVV10": [-0.11, 0.23, 10.1, 10.5, 10.8], "optB88-vdW": [-0.06, 0.25, 9.9, 10.4, 10.7], "RPBE": [-0.02, 0.25, 9.9, 10.4, 10.7], "bonds_at_the_saddle": "Al–Cl 3.24 Å", "log10_prefactor": 12.6}, {"step": "Al(CH3)Cl2* → Al(CH3)Cl2(g)", "times": "22", "rev-vdW-DF2": [1.64, 1.64, 0.3, 3.2, 5.2], "r²SCAN+rVV10": [1.63, 1.63, 0.4, 3.2, 5.2], "optB88-vdW": [1.73, 1.73, -0.6, 2.4, 4.5], "RPBE": [0.94, 0.94, 7.8, 9.4, 10.5], "log10_prefactor": 17.6}, {"step": "Al(CH3)* → Al* + CH3*", "times": "22", "rev-vdW-DF2": [-0.18, 0.32, 8.5, 9.1, 9.4], "r²SCAN+rVV10": [-0.04, 0.44, 7.2, 8.0, 8.5], "optB88-vdW": [-0.23, 0.31, 8.6, 9.1, 9.5], "RPBE": [-0.16, 0.45, 7.1, 7.9, 8.5], "bonds_at_the_saddle": "Al–C 2.38 Å", "log10_prefactor": 11.9}, {"step": "Al(dmap)* + CH3* → Al(dmap)(CH3)*", "times": "18", "rev-vdW-DF2": [-0.27, 0.24, 9.0, 9.4, 9.7], "r²SCAN+rVV10": [-0.3, 0.17, 9.7, 10.0, 10.2], "optB88-vdW": [-0.32, 0.26, 8.8, 9.2, 9.6], "RPBE": [-0.21, 0.48, 6.4, 7.3, 7.9], "bonds_at_the_saddle": "Al–C 2.52 Å", "log10_prefactor": 11.5}, {"step": "Al(dmap)(CH3)* + CH3* → Al(dmap)(CH3)2*", "times": "18", "rev-vdW-DF2": [0.09, 0.42, 6.5, 7.3, 7.8], "r²SCAN+rVV10": [-0.01, 0.29, 7.8, 8.4, 8.7], "optB88-vdW": [0.1, 0.49, 5.7, 6.6, 7.3], "RPBE": [0.42, 0.88, 1.6, 3.2, 4.3], "bonds_at_the_saddle": "Al–C 2.67 Å", "log10_prefactor": 11.0}, {"step": "Al(dmap)(CH3)2* → Al(dmap)(CH3)2(g)", "times": "18", "rev-vdW-DF2": [1.66, 1.66, 1.8, 4.7, 6.7], "r²SCAN+rVV10": [1.79, 1.79, 0.4, 3.6, 5.7], "optB88-vdW": [1.77, 1.77, 0.6, 3.7, 5.9], "RPBE": [0.19, 0.19, 13.0, 13.1, 13.1], "log10_prefactor": 19.3}, {"step": "CH3* → CH3(g)", "times": "30", "rev-vdW-DF2": [2.27, 2.27, -7.6, -3.6, -0.8], "r²SCAN+rVV10": [2.11, 2.11, -5.8, -2.1, 0.4], "optB88-vdW": [2.3, 2.3, -7.8, -3.8, -1.0], "RPBE": [1.95, 1.95, -4.1, -0.8, 1.6], "log10_prefactor": 16.4}, {"step": "Cu* → Cu(s)", "times": "9", "reaction_energy_eV": {"rev-vdW-DF2": -0.4, "r²SCAN+rVV10": -0.4, "optB88-vdW": -0.36, "RPBE": -0.32}}, {"step": "9/4 Cu(s) + Al* → 1/4 Cu9Al4(s)", "times": "22", "reaction_energy_eV": {"rev-vdW-DF2": -0.75, "r²SCAN+rVV10": -0.91, "optB88-vdW": -0.67, "RPBE": -0.72}}]}]}, "competing_reactions": {"fastest_steps_of_each_reactant_and_ligand": {"Cu(dmap)2*": [{"step": "Cu(dmap)2* → Cu(dmap)* + dmap*", "values": "as above"}, {"step": "Cu(dmap)2* → Cu(CH3N(CH3)CH2C(CH3)O)(dmap)* + H*", "rev-vdW-DF2": [0.27, 1.51, 0.1, 2.6, 4.3], "r²SCAN+rVV10": [0.46, 1.81, -3.1, -0.1, 2.0], "optB88-vdW": [0.16, 1.43, 0.9, 3.2, 4.9], "RPBE": [0.36, 1.34, 1.8, 4.0, 5.5], "bonds_at_the_saddle": "C–H 1.97 Å", "log10_prefactor": 15.8}, {"step": "Cu(dmap)2* + H* → Cu(dmap)* + Hdmap*", "rev-vdW-DF2": [0.29, -0.3, 2.1, 3.7], "r²SCAN+rVV10": [0.24, 1.25, 0.0, 2.3, 3.9], "optB88-vdW": [0.46, 1.43, -1.9, 0.7, 2.6], "RPBE": [0.0, 1.27, -0.1, 2.2, 3.8], "bonds_at_the_saddle": "Cu–O 2.75 Å, O–H 1.23 Å", "log10_prefactor": 13.3}, {"step": "Cu(dmap)2* → Cu(dmap)2(g)", "rev-vdW-DF2": [4.84, 4.84, -31.0, -22.2, -16.0], "r²SCAN+rVV10": [5.05, 5.05, -33.2, -24.0, -17.6], "optB88-vdW": [5.02, 5.02, -32.8, -23.7, -17.3], "RPBE": [2.65, 2.65, -7.6, -2.9, 0.4], "log10_prefactor": 20.4}], "Al(CH3)2Cl*": [{"step": "Al(CH3)2Cl* → Al(CH3)Cl* + CH3*", "values": "as above"}, {"step": "Al(CH3)2Cl* → Al(CH3)2* + Cl*", "values": "as above"}, {"step": "Al(CH3)2Cl* → Al(CH3)2Cl(g)", "rev-vdW-DF2": [1.33, 1.33, 3.7, 6.0, 7.6], "r²SCAN+rVV10": [1.44, 1.44, 2.5, 5.0, 6.7], "optB88-vdW": [1.39, 1.39, 3.1, 5.5, 7.1], "RPBE": [0.57, 0.57, 11.8, 12.7, 13.1], "log10_prefactor": 17.7}], "H2*": [{"step": "H2* → H2(g)", "rev-vdW-DF2": [0.05, 0.05, 11.3, 11.2, 11.2], "r²SCAN+rVV10": [0.05, 0.05, 11.3, 11.3, 11.2], "optB88-vdW": [0.06, 0.06, 11.2, 11.1, 11.1], "RPBE": [-0.01, 0.0, 12.0, 11.8, 11.6], "log10_prefactor": 11.7}, {"step": "H2* → 2 H*", "rev-vdW-DF2": [-0.13, 0.63, 3.9, 4.9, 5.5], "r²SCAN+rVV10": [-0.1, 0.56, 4.7, 5.5, 6.0], "optB88-vdW": [-0.22, 0.68, 3.5, 4.5, 5.2], "RPBE": [-0.07, 0.73, 2.8, 4.0, 4.7], "bonds_at_the_saddle": "H–H 1.10 Å", "log10_prefactor": 10.4}], "dmap*": [{"step": "dmap* → CH3CHCH2N(CH3)CH3* + O*", "rev-vdW-DF2": [-1.3, 1.02, 3.7, 5.5, 6.7], "r²SCAN+rVV10": [-1.19, 1.15, 2.4, 4.4, 5.8], "optB88-vdW": [-1.41, 0.94, 4.5, 6.2, 7.3], "RPBE": [-1.37, 1.02, 3.8, 5.5, 6.8], "bonds_at_the_saddle": "C–O 2.05 Å", "log10_prefactor": 14.4}, {"step": "dmap* → CH3N(CH3)CH2CH(CH2)O* + H*", "rev-vdW-DF2": [0.26, 1.63, -2.4, 0.3, 2.2], "r²SCAN+rVV10": [0.37, 1.64, -2.5, 0.2, 2.1], "optB88-vdW": [0.15, 1.68, -2.9, -0.1, 1.9], "RPBE": [0.32, 1.72, -3.4, -0.5, 1.5], "bonds_at_the_saddle": "C–H 1.62 Å", "log10_prefactor": 14.6}, {"step": "dmap* → CH3N(CH3)CH2C(CH3)O* + H*", "rev-vdW-DF2": [0.34, 1.79, -4.1, -1.1, 1.0], "r²SCAN+rVV10": [0.48, 1.96, -5.9, -2.6, -0.2], "optB88-vdW": [0.25, 1.78, -4.0, -1.0, 1.1], "RPBE": [0.44, 1.78, -4.0, -1.0, 1.1], "bonds_at_the_saddle": "C–H 2.15 Å", "log10_prefactor": 14.6}], "CH3*": [{"step": "CH3* → CH2* + H*", "rev-vdW-DF2": [-0.02, 1.47, -2.2, 0.3, 2.0], "r²SCAN+rVV10": [-0.15, 1.42, -1.6, 0.7, 2.4], "optB88-vdW": [-0.06, 1.52, -2.7, -0.1, 1.7], "RPBE": [0.11, 1.64, -4.0, -1.2, 0.8], "bonds_at_the_saddle": "C–H 1.74 Å", "log10_prefactor": 13.2}, {"step": "CH3* → CH3(g)", "values": "as above"}]}, "the_precursor_alone": {"about": "One dose and purge of the precursor on the clean face at 400 °C, in rev-vdW-DF2's simulation.", "gases_given_off_less_taken_up_per_nm2": {"Cu(dmap)2(g)": -9.0, "CH3CHCH2(g)": 9.0, "CH3NCH2(g)": 8.7, "H2(g)": 6.9, "CH3CHCHN(CH3)CH3(g)": 4.6, "Hdmap(g)": 1.0, "CH3N(CH3)CH2CHCH2(g)": 0.54}, "left_on_each_nm2": {"O*": 14, "Al(dmap)*": 2.5, "Al*": 0.58, "Cu*": 0.22, "N*": 0.07}, "one_of_its_routes": "11/7 CuAl2(s) + Cu(dmap)2(g) → 2/7 Cu9Al4(s) + 2 Al(dmap)*", "steps": [{"step": "Cu(dmap)2(g) → Cu(dmap)2*", "values": "as above"}, {"step": "Cu(dmap)2* → Cu(dmap)* + dmap*", "values": "as above"}, {"step": "Cu(dmap)* → Cu* + dmap*", "values": "as above"}, {"step": "Cu* → Cu(s)", "values": "as above"}, {"step": "9/14 CuAl2(s) → 1/14 Cu9Al4(s) + Al*", "times": "1.062", "reaction_energy_eV": {"rev-vdW-DF2": 0.19, "r²SCAN+rVV10": 0.25, "optB88-vdW": 0.14, "RPBE": 0.15}}, {"step": "Al* + dmap* → Al(dmap)*", "times": "2", "values": "as above"}, {"step": "9/4 Cu(s) + Al* → 1/4 Cu9Al4(s)", "times": "4/9", "values": "as above"}, {"step": "2 CuAl2(s) → Cu2Al3(s) + Al*", "times": "4/9", "reaction_energy_eV": {"rev-vdW-DF2": 0.22, "r²SCAN+rVV10": 0.17, "optB88-vdW": 0.11, "RPBE": 0.2}}, {"step": "9/19 Cu2Al3(s) → 2/19 Cu9Al4(s) + Al*", "times": "0.9383", "reaction_energy_eV": {"rev-vdW-DF2": 0.17, "r²SCAN+rVV10": 0.29, "optB88-vdW": 0.15, "RPBE": 0.12}}]}, "by_thermodynamics": {"about": "Each reactant's most favourable overall reaction by itself or with the film, whatever its rate, among the calculated solids and this network's gases, by rev-vdW-DF2's free energy at 300 °C.", "Cu(dmap)2": {"reaction": "53/3 CuAl2(s) + Cu(dmap)2(g) → 2/3 Al2O3(s) + 10/3 Al4C3(s) + 56/3 CuAl(s) + 2 AlN(s) + 12 H2(g)", "electronic energy, and free energy at 200, 300 and 400 °C with each gas at 1 bar, in eV": {"rev-vdW-DF2": [-14.65, -22.4, -23.42, -24.47], "r²SCAN+rVV10": [-16.7, -24.45, -25.47, -26.52], "optB88-vdW": [-17.44, -25.18, -26.21, -27.25], "RPBE": [-9.52, -17.27, -18.29, -19.34]}, "agreement": "The functionals agree on the sign at 300 °C, where they differ by up to 7.92 eV, or 34% of its mean size."}, "Al(CH3)2Cl": {"reaction": "2 CuAl2(s) + Al(CH3)2Cl(g) → 2/3 Al4C3(s) + 1/3 AlCl3(s) + 2 CuAl(s) + 3 H2(g)", "electronic energy, and free energy at 200, 300 and 400 °C with each gas at 1 bar, in eV": {"rev-vdW-DF2": [-0.31, -1.3, -1.39, -1.5], "r²SCAN+rVV10": [-0.48, -1.47, -1.56, -1.67], "optB88-vdW": [-0.62, -1.61, -1.71, -1.81], "RPBE": [1.03, 0.04, -0.05, -0.16]}, "agreement": "The functionals agree on the sign at 300 °C, where they differ by up to 1.66 eV, or 141% of its mean size."}, "H2": "none"}, "decomposition_in_the_gas": {"method": "Single points in Gaussian bases in our DFT code, on PBE0-D3(BJ) structures, for the single steps that a search with the learned potential OrbMol-v2 found likeliest. Saddles have transition-state theory's rates, and bonds that break without one a ceiling, from rejoining at every collision. The rates are for 10 Pa of the vapour in 100 Pa of N2, and are forward ones alone, so less is lost where the products rejoin. Surfaces, chains and routes of several steps aren't counted, and can be far faster. Against 5 measured rates of silanes' and aluminium alkyls' eliminations at high pressure, the rates were off by a mean factor of 18.1 in ωB97M-V, 19.8 in PBE0-D3(BJ) and 86.0 in r²SCAN-D4. As free-energy barriers, in ωB97M-V, 8 differences between them of over 0.2 eV (0.68 on average) were 29% off, and 100% had the right sign. So ωB97M-V missed our pass mark (tenfold, with differences under 50% off and 85% right in sign). No transition metal's rate was checked, nor the slowing at low pressure. These rates aren't in the simulation.", "Cu(dmap)2": {"fastest_at_400_°C": "Cu(dmap)2 → CuH(dmap) + CH3N(CH3)CH2C(CH3)O", "log10 of the calculated channels' forward rate per second at 200, 300 and 400 °C": {"ωB97M-V": [-3.4, -0.4, 1.7], "PBE0-D3(BJ)": [-2.5, 0.4, 2.4], "r²SCAN-D4": [-1.3, 1.3, 3.2], "ωB97M(2)": [-3.2, -0.2, 1.9]}}, "Al(CH3)2Cl": {"fastest_at_400_°C": "Al(CH3)2Cl → Al(CH3)Cl + CH3", "doubts": ["Some of these results are doubtful; see the notes after them."], "log10 of a ceiling on the calculated channels' forward rate per second at 200, 300 and 400 °C": {"ωB97M-V": [-21.8, -14.8, -9.9], "PBE0-D3(BJ)": [-19.4, -12.7, -8.2], "r²SCAN-D4": [-18.0, -11.5, -7.2], "ωB97M(2)": [-21.3, -14.4, -9.6], "CCSD(T)": [-20.6, -13.8, -9.1]}, "notes_on_the_results": {"doubts": ["The splitting of Al2(CH3)4Cl2 isn't counted as decomposition. In ωB97M-V, 0.942% of the formula units in 10 Pa are single Al(CH3)2Cl at 100 °C, and 100% at 400 °C. The total lacks their reactions with each other, and the oligomers' own channels."]}}, "H2": {"fastest_at_400_°C": "H2 → 2 H", "log10 of a ceiling on the calculated channels' forward rate per second at 200, 300 and 400 °C": {"ωB97M-V": [-39.8, -31.6, -25.8], "PBE0-D3(BJ)": [-38.0, -30.1, -24.5], "r²SCAN-D4": [-39.4, -31.3, -25.6], "ωB97M(2)": [-39.8, -31.6, -25.8], "CCSD(T)": [-40.2, -31.9, -26.1]}}}}, "simulated_growth": {"about": "Simulated every 25 °C. Growth is the metal's atoms a nm² in the last cycle, and counts from 0.15. It's unlimited, as in chemical vapour deposition, if it's over 30 or if a dose of the precursor by itself still deposits over a quarter as much after 200 to 1,900 s of it, on the shared steps, which lack any traps or routes that this cycle's add. That deposit may then still be changing, by tenfold or more. What one reactant deposits otherwise is named at about that share, and etching is a net loss of the metal. Such rates assume an endless supply of gas. Self-limited growth needn't be saturated, since the cycle may clear the residues that stop a reactant by itself. A window is where growth is self-limited, the metal's share of the deposit is within 9 at.% of the film's, the precursor doesn't go on depositing with its residues, and no foreign solid is named. One is named only if it's favoured at the end of every dose (in unlimited growth, of the precursor's), among the elements and the incomplete set of compounds, nearly all binary, that were calculated. The face also has to hold over one atom a nm² of each of its foreign elements, even if only in whole ligands, so a solid may be favoured within a window too. Of several, the one that gains most for each of its atoms is named, though another may be more stable. Where the cycles swing, and no solid passes that test in all of them, one that passes it in over half of them is named. Wherever growth passed those tests as self-limited, up to five cycles were also run with the precursor's dose 100 times as long, and likewise with that of any co-reactant with Al or Zn. The precursor's part of a deposit is its metal, and that co-reactant's is all the rest. Unless that part was then under 4.5 atoms a nm², or under 7.5 times the usual growth, whole runs followed with the dose 10 and 100 times as long, and one that swings gives its mean. A rise from one length to the next is steep if each usual dose's length adds over 0.15 atoms a nm², and over a quarter of the usual growth. Growth doesn't count as self-limited where that part passes 45 atoms a nm² (80 for the precursor on a metal, with a co-reactant of Si or B, or with one of Al or Zn where the precursor alone deposits under 0.15) with or after a steep rise, even if it then levels off. Where the hundredfold dose gave under 45, but over 13.5 and over 22.5 times the usual growth, a dose 1,000 times as long was run too, which counts only if its own rise is steep. All those runs start from the clean face, which a longer dose can poison sooner, so a rise can be missed. The amounts are given up to 400 °C, and not for the further runs. All four functionals put every checked deposition from a halide, a carbonyl or RuO4 too far uphill, by about half of its enthalpy's mean size, so a lack of growth, or etching, may be false even where they agree.", "doubt": "As the precursor lands, a ligand already lets go of much of its hold on the metal, so its binding includes that, and its first barriers aren't those of the whole molecule. Whether a search finds such a form is partly chance, and can make similar precursors' binding differ by over 2 eV. The precursor's carbon has no sink in the model's main runs, so any that stays shuts the face, and limits the growth by assumption. A lack of deposition by the precursor alone, or a window's upper end, is therefore no sign that it's stable. In the other limit, if its carbon can also become graphite with no barrier, which may be too easy, the precursor alone still stops up to 650 °C in rev-vdW-DF2. Other residues, or fragments that don't reach bare C, can still shut the face, so that is no sign of stability either. Growth counts as self-limited at 525 to 575 °C in optB88-vdW; 600 °C in RPBE, but may not be saturated, since at up to 100 K less the deposit rises steeply with a longer dose. At 125 °C in optB88-vdW, where no growth is given, Cu starts to deposit within 200 more cycles, though perhaps not as the pure film. A functional was run so long at one temperature at most, so growth may start late at others too. In rev-vdW-DF2 at 250 to 325 °C a dose converts or removes nearly all of the main solid in the one layer within reach, so with a deeper reach it might go on. Near or below the simulated amounts of Cu*, dmap* and O*, DFT's layers rebuild the face or react, so their saturation is unsure, and a real face may go on reacting.", "rev-vdW-DF2": {"outcomes": {"50 to 75 °C": "no growth of CuAl2, with solid Al2O3 favoured", "100 °C": "no growth of CuAl2, with solid C favoured", "125 to 150 °C": "self-limited growth, off the film's composition", "175 to 200 °C": "no growth of CuAl2, with solid C favoured", "225 °C": "self-limited growth, off the film's composition", "250 to 275 °C": "self-limited growth, off the film's composition; a dose converts or removes nearly all of the main solid within reach, so the amounts may depend on that assumed depth", "300 to 325 °C": "self-limited growth, off the film's composition, with solid Al2O3 favoured; a dose converts or removes nearly all of the main solid within reach, so the amounts may depend on that assumed depth", "350 to 425 °C": "self-limited growth, off the film's composition, with solid Al2O3 favoured", "450 °C": "growth, off the film's composition, with solid Al2O3 favoured; the deposit rises steeply with a longer dose of Al(CH3)2Cl, to several layers", "475 to 525 °C": "growth, off the film's composition, with solid AlN favoured; the deposit rises steeply with a longer dose of Al(CH3)2Cl, to several layers", "550 to 600 °C": "growth, with solid AlN favoured; the deposit rises steeply with a longer dose of Al(CH3)2Cl, to several layers", "625 °C": "growth, off the film's composition, with solid AlN favoured; the deposit rises steeply with a longer dose of Al(CH3)2Cl, to several layers", "650 °C": "the cycles deposit an excess of the co-reactant's metal, off the film's composition, with solid AlN favoured"}, "°C": [100, 150, 200, 250, 300, 350, 400], "Cu in a cycle": [0.14, 0.16, 0.084, 1.2, 1.9, 1.4, 1.2], "Al in a cycle": [0, 0, 0, 0.21, 0.84, 1.2, 1.3], "Cu from the precursor alone, with no sink for its carbon": [0, 0.007, 0.014, 0, 0, 0, 0], "Cu from the precursor alone, if its residues can form solids, and its carbon graphite, with no barrier": [0, 0.007, 0.014, 0, 0, 0, 0], "still_changing_in_the_last_cycle": "75 to 100 and 625 °C", "earlier_cycles_that_did_grow_where_the_last_doesn't,_if_ten_or_more": {"175 °C": 10, "200 °C": 11}, "where_the_layer_swings_from_cycle_to_cycle_so_that_the_last_ones'_mean_is_given": "575 °C", "C left in broken ligands by its first dose": [0, 5.3, 3.6, 0, 0, 0.0098, 0.013], "at_100_°C_where_the_cycles_give_no_growth": {"left_on_each_nm2": {"O*": 8.0, "Cl*": 5.5, "Cu*": 5.3, "dmap*": 1.2}, "most_limiting_step": "H2* → 2 H*, in the dose and purge of H2. Its barrier on the bare face is 0.63 eV. Made ten times faster both ways, it raises the growth a few cycles later from 0.14 to 0.21, the most of 12 tried that pile up no residue. Over the last 20 of 200 more cycles the mean growth is 0.21 with that haste, and 0.14 without."}}, "r²SCAN+rVV10": {"outcomes": {"50 to 100 °C": "no growth of CuAl2", "125 to 175 °C": "self-limited growth, off the film's composition, with solid C favoured", "200 °C": "self-limited growth, off the film's composition; a dose converts or removes nearly all of the main solid within reach, so the amounts may depend on that assumed depth", "225 °C": "self-limited growth, off the film's composition, with solid C favoured; a dose converts or removes nearly all of the main solid within reach, so the amounts may depend on that assumed depth", "250 to 275 °C": "self-limited growth, off the film's composition, with solid Al2O3 favoured; a dose converts or removes nearly all of the main solid within reach, so the amounts may depend on that assumed depth", "300 °C": "growth, off the film's composition, with solid Al2O3 favoured; the co-reactant by itself, from the clean face, goes on depositing its own metal", "325 to 375 °C": "the cycles deposit an excess of the co-reactant's metal, with solid Al2O3 favoured; the co-reactant by itself, from the clean face, goes on depositing its own metal", "400 to 550 °C": "the cycles deposit an excess of the co-reactant's metal, off the film's composition, with solid Al2O3 favoured; the co-reactant by itself, from the clean face, goes on depositing its own metal", "575 to 650 °C": "the cycles deposit an excess of the co-reactant's metal, off the film's composition, with solid AlN favoured; the co-reactant by itself, from the clean face, goes on depositing its own metal"}, "°C": [100, 150, 200, 250, 300, 350, 400], "Cu in a cycle": [0.084, 0.23, 1.2, 2.3, 1.3, 0, 0.53], "Al in a cycle": [0, 0, 0.23, 1.0, 1.4, 19, 130], "Cu from the precursor alone, with no sink for its carbon": [0, 0.0062, 0.023, 0, 0, 0, 0], "Cu from the precursor alone, if its residues can form solids, and its carbon graphite, with no barrier": [0, 0.0062, 0.023, 0, 0, 0, 0], "atoms from Al(CH3)2Cl alone, in one dose after a long exposure of the clean face": [0, 0.0053, 0, 0.011, 0.35, 4.2, 33], "atoms a nm² in a cycle with longer doses of Al(CH3)2Cl": {"275 °C": {"times as long": [1, 10, 100], "Cu": [1.9, 0.92, 0.74], "Al": [1.1, 3.0, 36]}}, "still_changing_in_the_last_cycle": "50, 125 to 150, 300 and 475 to 575 °C", "earlier_cycles_that_did_grow_where_the_last_doesn't,_if_ten_or_more": {"50 °C": 28, "75 °C": 60, "100 °C": 19}, "C left in broken ligands by its first dose": [0, 1.6, 5.6, 3.5, 0, 0, 0], "at_100_°C_where_the_cycles_give_no_growth": {"left_on_each_nm2": {"Cl*": 5.5, "dmap*": 3.2, "O*": 2.9, "Cu*": 1.1}, "most_limiting_step": "Al(CH3)Cl2* → Al(CH3)Cl2(g), in the dose and purge of Al(CH3)2Cl. Its barrier on the bare face is 1.63 eV. Made ten times faster both ways, it raises the growth a few cycles later from 0.084 to 0.22, the most of 10 tried that pile up no residue. Over the last 20 of 200 more cycles the mean growth is 0.2 with that haste, and 0.083 without."}}, "optB88-vdW": {"outcomes": {"50 to 75 °C": "no growth of CuAl2, with solid Al2O3 favoured", "100 °C": "no growth of CuAl2, with solid AlN favoured", "125 °C": "no growth of CuAl2, with solid C favoured", "150 °C": "self-limited growth, off the film's composition", "175 to 200 °C": "no growth of CuAl2, with solid C favoured", "225 °C": "no growth of CuAl2", "250 °C": "self-limited growth, off the film's composition, with solid Al2O3 favoured", "275 to 300 °C": "self-limited growth, off the film's composition, with solid Al2O3 favoured; a dose converts or removes nearly all of the main solid within reach, so the amounts may depend on that assumed depth", "325 to 350 °C": "self-limited growth, off the film's composition, with solid Al2O3 favoured", "375 to 400 °C": "no growth of CuAl2, with solid Al2O3 favoured", "425 °C": "self-limited growth, off the film's composition, with solid AlN favoured", "450 °C": "no growth of CuAl2, with solid AlN favoured", "475 to 500 °C": "growth, off the film's composition, with solid AlN favoured; the deposit rises steeply with a longer dose of Al(CH3)2Cl, to several layers", "525 to 575 °C": "self-limited growth, off the film's composition, with solid AlN favoured", "600 °C": "growth, off the film's composition, with solid AlN favoured; the deposit rises steeply with a longer dose of Al(CH3)2Cl, to several layers", "625 to 650 °C": "growth, with solid AlN favoured; the deposit rises steeply with a longer dose of Al(CH3)2Cl, to several layers"}, "°C": [100, 150, 200, 250, 300, 350, 400], "Cu in a cycle": [-0.012, 0.53, 0.025, 0.82, 1.7, 1.0, 0.015], "Al in a cycle": [-0.045, 0, 0, 0.11, 0.75, 0.92, 0.016], "Cu from the precursor alone, with no sink for its carbon": [0, 0.025, 0.01, 0, 0, 0, 0], "Cu from the precursor alone, if its residues can form solids, and its carbon graphite, with no barrier": [0, 0.025, 0.01, 0, 0, 0, 0], "still_changing_in_the_last_cycle": "100 to 175, 225, 275 and 450 to 475 °C", "earlier_cycles_that_did_grow_where_the_last_doesn't,_if_ten_or_more": {"175 °C": 93, "200 °C": 14, "225 °C": 11}, "where_the_layer_swings_from_cycle_to_cycle_so_that_the_last_ones'_mean_is_given": "250 and 625 °C", "C left in broken ligands by its first dose": [0, 0, 3.3, 0, 0, 0.044, 0.02], "at_125_°C_where_the_cycles_give_no_growth": {"left_on_each_nm2": {"Cu*": 8.7, "O*": 4.7, "dmap*": 2.7, "Al(dmap)*": 2.5}, "Cu in a cycle, as the mean of the last 20 of 200 more": 0.16, "most_limiting_step": "None was confirmed. Making H2* → 2 H* ten times faster both ways raises the growth a few cycles later from 0.068 to 0.16, the most of 8 tried that pile up no residue, but that gain fades. Over the last 20 of 200 more cycles the mean growth is 0.15 with that haste, and 0.16 without. No other step was followed so long."}}, "RPBE": {"outcomes": {"50 to 200 °C": "no growth of CuAl2, with solid Al2O3 favoured", "225 to 250 °C": "self-limited growth, off the film's composition, with solid Al2O3 favoured", "275 °C": "no growth of CuAl2, with solid Al2O3 favoured; the co-reactant by itself, from the clean face, goes on depositing its own metal", "300 to 400 °C": "the cycles deposit an excess of the co-reactant's metal, with solid Al2O3 favoured; the co-reactant by itself, from the clean face, goes on depositing its own metal", "425 to 525 °C": "the cycles deposit an excess of the co-reactant's metal, off the film's composition, with solid Al2O3 favoured; the co-reactant by itself, from the clean face, goes on depositing its own metal", "550 to 575 °C": "growth, off the film's composition, with solid Al2O3 favoured; the deposit rises steeply with a longer dose of Al(CH3)2Cl, to several layers", "600 °C": "self-limited growth, with solid Al2O3 favoured", "625 to 650 °C": "no growth of CuAl2, with solid Al2O3 favoured"}, "°C": [100, 150, 200, 250, 300, 350, 400], "Cu in a cycle": [0, 0.021, 0.15, 1.1, 0, 0, 0.12], "Al in a cycle": [0, 0.0074, 0.065, 0.51, 3.1, 33, 170], "Cu from the precursor alone, with no sink for its carbon": [0, 0, 0, 0, 0, 0, 0], "Cu from the precursor alone, if its residues can form solids, and its carbon graphite, with no barrier": [0, 0, 0, 0, 0, 0, 0], "atoms from Al(CH3)2Cl alone, in one dose after a long exposure of the clean face": [0, 0, 0, 0.066, 1.4, 16, 190], "atoms a nm² in a cycle with longer doses of Al(CH3)2Cl": {"250 °C": {"times as long": [1, 10, 100], "Cu": [1.1, 1.2, 1.0], "Al": [0.51, 1.5, 14]}}, "still_changing_in_the_last_cycle": "100 to 125, 175 to 225 and 275 °C", "earlier_cycles_that_did_grow_where_the_last_doesn't,_if_ten_or_more": {"200 °C": 92, "275 °C": 92}, "C left in broken ligands by its first dose": [0, 0, 0, 0, 0, 0, 0.0075], "at_200_°C_where_the_cycles_give_no_growth": {"left_on_each_nm2": {"O*": 11, "Cu*": 5.6}, "most_limiting_step": "None was confirmed. Making Cu(dmap)2* → Cu(dmap)* + dmap* ten times faster both ways raises the growth a few cycles later from 0.14 to 0.24, the most of 12 tried that pile up no residue, but that gain fades. Over the last 20 of 200 more cycles the mean growth is 0.14 with that haste, and 0.11 without. No other step was followed so long."}}, "rev-vdW-DF2, if every adsorbate crowds every other": {"50 to 125 °C": "no growth of CuAl2, with solid Al2O3 favoured", "150 to 200 °C": "no growth of CuAl2, with solid AlN favoured", "225 to 475 °C": "no growth of CuAl2, with solid Al2O3 favoured", "500 to 650 °C": "no growth of CuAl2, with solid AlN favoured"}, "rev-vdW-DF2, if a metal atom can join or leave the film with one halogen, as at a kink": {"50 to 75 °C": "no growth of CuAl2, with solid Al2O3 favoured", "100 °C": "no growth of CuAl2, with solid C favoured", "125 to 150 °C": "self-limited growth, off the film's composition", "175 to 200 °C": "no growth of CuAl2, with solid C favoured", "225 °C": "self-limited growth, off the film's composition", "250 to 275 °C": "self-limited growth, off the film's composition; a dose converts or removes nearly all of the main solid within reach, so the amounts may depend on that assumed depth", "300 to 325 °C": "self-limited growth, off the film's composition, with solid Al2O3 favoured; a dose converts or removes nearly all of the main solid within reach, so the amounts may depend on that assumed depth", "350 to 425 °C": "self-limited growth, off the film's composition, with solid Al2O3 favoured", "450 °C": "growth, off the film's composition, with solid Al2O3 favoured; the deposit rises steeply with a longer dose of Al(CH3)2Cl, to several layers", "475 to 525 °C": "growth, off the film's composition, with solid AlN favoured; the deposit rises steeply with a longer dose of Al(CH3)2Cl, to several layers", "550 to 600 °C": "growth, with solid AlN favoured; the deposit rises steeply with a longer dose of Al(CH3)2Cl, to several layers", "625 °C": "growth, off the film's composition, with solid AlN favoured; the deposit rises steeply with a longer dose of Al(CH3)2Cl, to several layers", "650 °C": "the cycles deposit an excess of the co-reactant's metal, off the film's composition, with solid AlN favoured"}}, "one_simulated_cycle": {"about": "Cycle 100 of rev-vdW-DF2's simulation at 300 °C, on each nm². Only the largest amounts are given.", "doses": [{"dose": "Cu(dmap)2", "gases_given_off_less_taken_up": {"Cu(dmap)2(g)": -1.9, "Al(dmap)Cl2(g)": 1.3}, "left_after_its_purge": {"O*": 16, "Cu*": 6.6, "Al(dmap)*": 2.5}, "change_in_solids": {"Cu(s)": 3.8, "Cu9Al4(s)": -1.1, "Cu3Al(s)": 0.55, "CuAl(s)": -0.026}}, {"dose": "Al(CH3)2Cl", "gases_given_off_less_taken_up": {"Al(CH3)2Cl(g)": -5900, "Al(CH3)Cl2(g)": 3000, "Al(CH3)3(g)": 3000, "[Al(CH3)2Cl]2(g)": -58, "CH3(g)": 6.3, "Al(dmap)(CH3)2(g)": 2.4, "Al(dmap)Cl2(g)": 0.094}, "left_after_its_purge": {"O*": 16, "Cl*": 2.6, "Cu*": 0.41}, "change_in_solids": {"Cu(s)": -3.8, "Cu9Al4(s)": 1.3, "Cu3Al(s)": -0.54, "CuAl(s)": 0.033}}, {"dose": "H2", "gases_given_off_less_taken_up": {"AlCl3(g)": 0.0067}, "left_after_its_purge": {"O*": 16, "Cl*": 2.6, "Cu*": 0.43}, "change_in_solids": {}}]}, "simulated_window_up_to_400_°C": {"rev-vdW-DF2": "none", "r²SCAN+rVV10": "none", "optB88-vdW": "none", "RPBE": "none", "agreement": "No functional has one.", "rev-vdW-DF2, if every adsorbate crowds every other": "none", "rev-vdW-DF2, if a metal atom can join or leave the film with one halogen, as at a kink": "none", "self-limited growth, without the window's other conditions": {"rev-vdW-DF2": "125 to 150 and 225 to 400 °C", "r²SCAN+rVV10": "125 to 275 °C", "optB88-vdW": "150 and 250 to 350 °C", "RPBE": "225 to 250 °C"}}}